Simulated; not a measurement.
{"formula": "CsAgCl3", "space_group": "I4/mmm", "property": "electric field gradients and quadrupole couplings", "method": {"name": "r²SCAN+rVV10", "program": "dft", "known_error": "In our tests on 74 crystals, 83 quadrupole couplings of various elements lay typically 10% from the measured ones, and within 25% four times in five, though small ones can be far off."}, "notes": ["The gradients are for atoms at rest. Vzz is the tensor's principal value of largest size. A coupling is the size of eQVzz/h, for the isotope's tabulated quadrupole moment Q (Stone, IAEA, INDC(NDS)-0833, 2021). A site's number counts its element's sites in the structure's order."], "caution": "Some of these results are doubtful; see the notes after them.", "structure": {"cell": {"a": 7.201, "c": 10.354}, "sites": [["Cs", "4d", 0, 0.5, 0.25], ["Ag", "2a", 0, 0, 0], ["Ag", "2b", 0, 0, 0.5], ["Cl", "4e", 0, 0, 0.2354], ["Cl", "8h", 0.2575, 0.2575, 0]], "relaxed_in": "r²SCAN+rVV10", "starting_structure": "a measured one from the Crystallography Open Database"}, "values": {"sites": {"Cs": {"Vzz_1e21_V_per_m2": 0.24, "asymmetry": 0.0, "isotope": "133Cs", "quadrupole_coupling_size_MHz": 0.02, "highest_NQR_line_MHz": 0.004}, "Ag1": {"Vzz_1e21_V_per_m2": null}, "Ag2": {"Vzz_1e21_V_per_m2": -2.83, "asymmetry": 0.0}, "Cl1": {"Vzz_1e21_V_per_m2": 19.9, "asymmetry": 0.0, "Vzz_axis": "along c (towards a neighbouring Ag)", "isotope": "35Cl", "quadrupole_coupling_size_MHz": 39.2, "highest_NQR_line_MHz": 19.6}, "Cl2": {"Vzz_1e21_V_per_m2": 22.0, "asymmetry": 0.02, "Vzz_axis": "at right angles to c (towards a neighbouring Ag)", "isotope": "35Cl", "quadrupole_coupling_size_MHz": 43.4, "highest_NQR_line_MHz": 21.7}}}, "ground_state": {"method": "r²SCAN+rVV10", "program": "dft", "energy_above_hull_meV_per_atom": 0, "magnetic_order": "none"}, "notes_on_the_results": {"notes": ["In 10²¹ V/m², Vzz comes out as −0.73 (asymmetry 0.00) at Ag1. That isn't given as a value, since it changes much with the k-points.", "By Löwdin's projections, Cl1's p orbital along the axis of Vzz holds 1.65 electrons, and the two across it 1.90 each on average; Cl2's p orbital along the axis of Vzz holds 1.63 electrons, and the two across it 1.90 each on average. These counts move charge from anions to cations, so they compare only between sites with like neighbours, and to about 0.03 electron. In our tests such counts followed large changes of a gradient, but not always those of about 10%.", "At Cs and Ag2, a coarser mesh of k-points may change the gradient by up to a quarter, or by 0.04 × 10²¹ V/m² where it is small.", "The remaining notes are on the crystal's structure and ground state.", "Only estimates put some other structures of this formula higher, so one may still be lower. They rest on stored DFT results in the DFT code's r²SCAN, shifted by a fit to the scale of the DFT code's r²SCAN+rVV10. Only the shift depends on structures that a learned potential relaxed.", "By the formula's charges, there are holes on its Ag or its anions, which r²SCAN+rVV10 may spread too far. So the real crystal may have moments or a gap, as most other salts with such holes do in our calculations."]}, "run_times": {"this_property": ["r²SCAN+rVV10 single point with electric field gradients, 2 runs (10 atoms): 11 s (9×9×9 k-mesh) and 13 s (1,568 k-points) on 16 vCPUs (AMD EPYC).", "r²SCAN+rVV10 single point (10 atoms, 7×7×7 k-mesh): 45 s on 4 vCPUs (Intel Xeon).", "Together these used 9.4 vCPU-minutes."]}}